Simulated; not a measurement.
{"formula": "BaPd4Si4", "space_group": "I4/m", "property": "relaxed structure and formation energy", "method": {"name": "r²SCAN", "program": "dft", "known_error": "On alloys and other crystals with few anions or none in our tests, it missed measured formation enthalpies by 0.05 eV per atom and volumes by 1.5% on average. Its competing phases and elements may have used any of our builds. Put on one zero, their energies agreed within 0.13 meV per atom in nine of ten, but about one magnetic run in fifty ended in another state."}, "notes": ["A learned potential took the relaxation's first steps, and DFT finished it. No distortion of lower symmetry was looked for, except any that an order of spins or orbitals brings, so the crystal may be unstable against one.", "The hull is built from a list of measured and predicted phases of these elements, in the same method. Most of those were relaxed by a learned potential and then loosely by DFT, which in a few left the potential's cell as it was.", "In our tests the cohesive energies of 22 transition metals missed by 0.4 eV per atom on average, and a compound carries its elements' errors in proportion.", "The states at the Fermi level are averaged over about 0.1 eV.", "The formation energy is relative to bcc Ba, fcc Pd (ferromagnetic in r²SCAN, unlike the real metal; the moments lower that metal by about 10 meV per Pd atom) and diamond Si."], "values": {"formation_energy_eV_per_atom": -0.656, "energy_above_hull_meV_per_atom": 0, "cohesive_energy_eV_per_atom": 4.78, "band_gap_eV": 0.0, "states_at_fermi_level_per_eV_per_atom": 0.17, "unenhanced_sommerfeld_coefficient_mJ_per_K2_per_mol_of_atoms": 0.4, "density_g_per_cm3": 6.81, "volume_Å3_per_atom": 18.29, "magnetic_order": "none", "dimensions_of_bonding": 3, "is_polar": false, "nearest_neighbours_Å": {"Pd–Si": 2.42, "Ba–Pd": 3.25}, "neighbours": {"Ba": "12 Pd (4 at 3.25 and 8 at 3.76 Å) and 4 Si at 3.45 Å [8 more Si at 4.09 Å]", "Pd": "5 Si at 2.42 to 2.63 Å, 2 Pd at 2.89 Å and 3 Ba (1 at 3.25 and 2 at 3.76 Å)", "Si": "5 Pd at 2.42 to 2.63 Å, 5 Si (1 at 2.71 and 4 at 2.99 Å) and 1 Ba at 3.45 Å [2 more Ba at 4.09 Å]"}, "lowest_mixture_of_other_formulas": [{"formula": "BaPd2Si2", "space_group": "C2/c", "share_of_atoms": 0.556, "formation_energy_eV_per_atom": -0.771, "structure_is_by_analogy": true}, {"formula": "Pd2Si", "space_group": "P-62m", "share_of_atoms": 0.333, "formation_energy_eV_per_atom": -0.683, "structure_is_from": "the Materials Project"}, {"formula": "Si", "share_of_atoms": 0.111}], "energy_above_that_mixture_meV_per_atom": 0}, "structure": {"cell": {"a": 8.474, "c": 4.584}, "sites": [["Ba", "2a", 0, 0, 0], ["Pd", "8h", 0.1894, 0.334, 0], ["Si", "8h", 0.1162, 0.6098, 0]], "relaxed_in": "r²SCAN", "before_relaxation": {"source": "a guess, made by putting other elements into another crystal's structure, and relaxing or resizing it with learned potentials", "space_group": "I4/m", "cell": {"a": 8.454, "c": 4.6}, "sites": [["Ba", "2a", 0, 0, 0], ["Pd", "8h", 0.1906, 0.3323, 0], ["Si", "8h", 0.1137, 0.6089, 0]]}}, "notes_on_the_results": {"notes": ["Learned potentials relaxed some other structures of this formula and put them higher, and DFT didn't calculate them, so one may still be lower. The nearest is in space group P4_2/nmc, and is estimated to lie about 50 meV per atom higher.", "The relaxed crystal is itself among the listed phases, one built by analogy with a form of KPd₄Si₄.", "No lower state came from starting with parallel spins.", "Its electrons could fill whole bands, but these overlap the next by at least 0.93 eV."]}, "run_times": {"relaxation_and_ground_state": ["The learned potential PET-MAD, first guess at the structure, which DFT may not use (9 atoms): 11 s on 4 vCPUs (AMD EPYC).", "r²SCAN single point, 5 runs (9 atoms): from 8 s (180 k-points, light settings) to 24 s (648 k-points) on 4 vCPUs (AMD EPYC), summing to 71 s.", "r²SCAN relaxation (9 atoms, 256 k-points, 6 steps): 8 s on 16 vCPUs (AMD EPYC).", "r²SCAN single point with band energies (9 atoms, 320 k-points, bands at 194 k-points): 11 s on 16 vCPUs (AMD EPYC).", "Together these used 11 vCPU-minutes."]}}